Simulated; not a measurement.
{"formula": "Sr6Ca5", "space_group": "Immm", "property": "relaxed structure and formation energy", "method": {"name": "r²SCAN", "program": "dft", "known_error": "On alloys and other crystals with few anions or none in our tests, it missed measured formation enthalpies by 0.05 eV per atom and volumes by 1.5% on average. Its competing phases and elements may have used any of our builds. Put on one zero, their energies agreed within 0.13 meV per atom in nine of ten, but about one magnetic run in fifty ended in another state."}, "notes": ["The hull is built from a list of measured and predicted phases of these elements, in the same method. Most of those were relaxed by a learned potential and then loosely by DFT, which in a few left the potential's cell as it was.", "The states at the Fermi level are averaged over about 0.1 eV.", "A label such as Sr1 counts that element's sites, in the structure's order.", "The formation energy is relative to fcc Sr (ferromagnetic in r²SCAN, unlike the real metal; the moments lower that metal by about 8 meV per Sr atom) and fcc Ca.", "Our list of phases has no other structure of this formula, so none was compared."], "caution": "Some of these results are doubtful; see the notes after them.", "values": {"formation_energy_eV_per_atom": 0.08, "energy_above_hull_meV_per_atom": 88, "cohesive_energy_eV_per_atom": 1.85, "band_gap_eV": 0.0, "states_at_fermi_level_per_eV_per_atom": 1.08, "unenhanced_sommerfeld_coefficient_mJ_per_K2_per_mol_of_atoms": 2.54, "density_g_per_cm3": 2.14, "volume_Å3_per_atom": 51.25, "magnetic_order": "antiferromagnetic", "kind_of_order_is_decided_in_this_method": true, "net_moment_μB_per_formula_unit": 0.0, "dimensions_of_bonding": 3, "is_polar": false, "nearest_neighbours_Å": {"Sr–Ca": 3.84, "Ca–Ca": 3.88}, "neighbours": {"Sr1": "4 Ca (2 at 3.96 and 2 at 4.13 Å) and 5 Sr (4 at 4.05 and 1 at 4.13 Å)", "Sr2": "5 Ca at 3.84 to 4.09 Å and 6 Sr at 4.05 to 4.76 Å [2 more Ca at 4.68 Å]", "Ca1": "6 Ca (4 at 3.88 and 2 at 4.32 Å) and 4 Sr at 4.08 Å", "Ca2": "5 Ca (2 at 3.88, 2 at 3.98 and 1 at 4.15 Å) and 4 Sr (2 at 3.96 and 2 at 4.04 Å)", "Ca3": "8 Sr (2 at 3.84, 4 at 4.09 and 2 at 4.13 Å) and 3 Ca (2 at 3.98 and 1 at 4.32 Å)"}, "lowest_mixture_of_other_formulas": [{"formula": "Sr2Ca", "space_group": "P-3m1", "share_of_atoms": 0.818, "formation_energy_eV_per_atom": -0.01, "structure_is_from": "our own calculations"}, {"formula": "Ca", "share_of_atoms": 0.182}], "energy_above_that_mixture_meV_per_atom": 88}, "structure": {"cell": {"a": 6.565, "b": 10.871, "c": 15.797}, "sites": [["Sr", "4g", 0, 0.3102, 0], ["Sr", "8l", 0, 0.1948, 0.3495], ["Ca", "2b", 0, 0.5, 0.5], ["Ca", "4i", 0, 0, 0.1315], ["Ca", "4j", 0.5, 0, 0.2735]], "relaxed_in": "r²SCAN", "before_relaxation": {"source": "a calculated one from the Alexandria database", "space_group": "C2/m", "cell": {"a": 11.8, "b": 14.989, "c": 6.773, "beta": 113.23}, "sites": [["Sr", "4i", 0.3117, 0, 0.8397], ["Sr", "8j", 0.1902, 0.3515, 0.6586], ["Ca", "2a", 0, 0, 0], ["Ca", "4g", 0, 0.2655, 0], ["Ca", "4h", 0, 0.1277, 0.5]]}}, "notes_on_the_results": {"notes": ["DFT reaches this structure both by itself and after a learned potential has taken the relaxation's first steps. No distortion of lower symmetry was looked for, except any that an order of spins or orbitals brings, so the crystal may be unstable against one.", "The crystal's relaxation began in space group C2/m with 11 atoms in the primitive cell, and ended within 0.03 Å of the higher symmetry of space group Immm.", "Only some starts reach its moments, and DFT often gives such a metal moments that the real one lacks, so this one's may not be real."]}, "run_times": {"relaxation_and_ground_state": ["The learned potential PET-MAD, first guess at the structure, which DFT may not use (11 atoms): 12 s on 4 vCPUs (AMD EPYC).", "r²SCAN single point, 3 runs (11 atoms): from 15 s (72 k-points, light settings) to 1.8 min (24 k-points, spin-polarised) on 4 vCPUs, summing to 3.3 min.", "r²SCAN single point, 7 runs (spin-polarised, light settings): from 24 s to 55 s (both of those: 11 atoms, 72 k-points) on 16 vCPUs, summing to 4.2 min.", "r²SCAN relaxation, 10 runs: from 6 s (11 atoms, 36 k-points, 3 steps) to 4.8 min (22 atoms, 36 k-points, spin-polarised, 11 steps) on 16 vCPUs (AMD EPYC), summing to 11 min.", "r²SCAN single point with band energies (22 atoms, 96 k-points, bands at 88 k-points, spin-polarised): 3.1 min on 16 vCPUs (AMD EPYC).", "Together these used 5.2 vCPU-hours."]}}